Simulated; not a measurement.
{"formula": "V5Ge2As", "space_group": "I4/mcm", "property": "plasma frequency and Fermi velocity", "method": {"name": "r²SCAN", "program": "The DFT code and BoltzTraP2 26.3.1", "known_error": "In our tests on 28 metals, its plasma frequencies missed the measured ones by 13% in the median and were mostly too high, most of all in the magnets Fe and FeSn, at 1.7 and 2.6 times the measured."}, "notes": ["BoltzTraP2 interpolated the bands from 625 irreducible k-points. The sums over the Fermi surface are at 300 K, without spin–orbit coupling. The plasma frequency is Drude's, unscreened. All electrons are taken to have one mean free path λ, which isn't calculated. Correlations that make electrons heavier are left out."], "structure": {"cell": {"a": 6.264, "c": 11.202}, "sites": [["V", "4c", 0, 0, 0], ["V", "16l", 0.1608, 0.6608, 0.1563], ["Ge", "8h", 0.361, 0.861, 0], ["As", "4a", 0, 0, 0.25]], "relaxed_in": "r²SCAN", "starting_structure": "a calculated one from the Alexandria database"}, "values": {"plasma_frequency_eV": 3.69, "rms_fermi_velocity_1e5_m_per_s": 3.03, "resistivity_times_mean_free_path_1e-16_ohm_m2": 11.5, "lowest_plasma_frequency_eV": 3.47, "highest_plasma_frequency_eV": 3.8, "resistivity_times_mean_free_path_along_best_axis_1e-16_ohm_m2": 10.8, "resistivity_times_mean_free_path_along_worst_axis_1e-16_ohm_m2": 13.1}, "ground_state": {"method": "r²SCAN", "program": "dft", "energy_above_hull_meV_per_atom": 91, "magnetic_order": "none"}, "notes_on_the_results": {"notes": ["The plasma frequency is 3.80 eV in the ab plane and 3.47 along c, with a root mean square of 3.69. On their own k-mesh, these sums have 0.78 states per eV and atom at the Fermi level.", "The resistivity times λ is 10.8 × 10⁻¹⁶ Ω m² in the ab plane and 13.1 along c, with a harmonic mean of 11.5."]}, "run_times": {"this_property": ["r²SCAN single point with band energies, 7 runs (16 atoms, 200 k-points): from 9 s (bands at 50 k-points) to 54 s (bands at 625 k-points) on 16 vCPUs (Intel Xeon), summing to 3.9 min.", "BoltzTraP2, band interpolation and Boltzmann transport, 4 runs (16 atoms): from 4 s (12 bands, 50 irreducible k-points) to 7 s (12 bands, 625 irreducible k-points) on 4 vCPUs (AMD EPYC), summing to 19 s.", "Together these used 64 vCPU-minutes."]}}